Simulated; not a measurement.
{"formula": "Ti4TaFe", "space_group": "C2/m", "property": "Bader charges", "method": {"name": "r²SCAN, with Bader's analysis of the density", "program": "our DFT code", "known_error": "In our tests on over 100 crystals, our DFT code's and VASP's mean charges of an element differed by 0.01 e in the median, and by about 0.3 e at most, in perchlorates, where our DFT code's match a calculation with all the electrons."}, "notes": ["Sites are numbered by element in the order of the structure's list, and are given only where an element's atoms differ by 0.05 e or more.", "A Bader charge is not an oxidation state: in a salt it's usually smaller, and in an alloy it also counts how the atoms share the space.", "Our own script averages the atoms' charges, and gives any maximum of the density on a bond between two like atoms of a non-metal or metalloid to those atoms.", "Electrons between the atoms, as in an electride, count as an atom's unless the density has a maximum there.", "The values leave out spin–orbit coupling.", "The remaining notes are on the crystal's structure and ground state.", "r²SCAN puts the magnetic metals Cr, Fe and Co too low in energy beside many of their compounds, so one that has been made can seem unstable, most of all where that element is among its competing phases.", "r²SCAN can give a metal moments that are too large, or that the real one lacks, and can choose the wrong order."], "caution": "The crystal's structure or ground state is in some doubt; see the notes after the results.", "values": {"mean_charges_e": {"Ti": 0.78, "Ta": -1.09, "Fe": -2.02}, "charges_of_unlike_sites_e": {"Ti1": 0.64, "Ti2": 0.92}, "mean_basin_volumes_Å3": {"Ti": 12.4, "Ta": 24.1, "Fe": 20.9}}, "structure": {"cell": {"a": 9.352, "b": 4.471, "c": 5.444, "beta": 123.75}, "sites": [["Ti", "4i", 0.2989, 0, 0.6573], ["Ti", "4i", 0.3504, 0, 0.1901], ["Ta", "2a", 0, 0, 0], ["Fe", "2c", 0, 0, 0.5]], "relaxed_in": "r²SCAN", "starting_structure": "a calculated one from the Alexandria database"}, "ground_state": {"method": "r²SCAN", "program": "our DFT code", "energy_above_hull_meV_per_atom": 70, "magnetic_order": "ferrimagnetic", "kind_of_order_is_decided_in_this_method": false}, "notes_on_the_results": {"notes": ["The remaining notes are on the crystal's structure and ground state.", "The magnetic order is undecided, since the lowest states are too close to rank with confidence."]}, "run_times": {"this_property": ["Our DFT code, r²SCAN single point with Bader charges (6 atoms, 972 k-points, spin-polarised): 74 s on 16 vCPUs (AMD EPYC)."]}}